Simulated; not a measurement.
{"step": "Nb(CH3)2Cl* → Nb(CH3)2* + Cl*", "face": "NbSi₂(10-12)", "about": "Part of a network of reactions for the thermal atomic layer deposition of NbSi2 on itself. The slab was cut from the crystal at rev-vdW-DF2's lattice (a = 4.810, c = 6.607 Å), and is 7.6 Å thick, with its lowest 52% of atoms held and Si outermost. In rev-vdW-DF2 it had the lowest surface energy, by only 1 to 3%, of 24 endings of 6 low-index faces that aren't polar, each in its smallest cell, at chemical potentials midway between those of the film's equilibria with its two neighbouring solids. In rev-vdW-DF2's tests of this slab with Cl, CO and an adatom, a finer k-mesh than the energies' moved an energy of adsorption by up to 0.006 eV (0.5%), a wider cell (where the site was the same) by 0.01 eV (1.0%), and more held layers by 0.03 eV (2.5%), where the percentages are of those energies' mean size.", "method": "Plane-wave PAW DFT in our DFT code. rev-vdW-DF2 made the structures and vibrations, from starts that learned potentials proposed, and r²SCAN+rVV10, optB88-vdW and RPBE are single points on those structures. optB88-vdW is close kin to rev-vdW-DF2, so their agreement shows little, and RPBE has no dispersion, so it binds large fragments too weakly. A star marks what is adsorbed. Each fragment is alone in its cell on a clean face, where a film that grows is crowded and rough. Energies are electronic, with no zero-point energy unless they say so. The slab is Nb27Si60, with its lowest 45 atoms held, in a cell of 1.53 nm² by 25 Å, with a dipole correction. Its k-mesh is 2×2 shifted for structures and 3×3 shifted for energies, which are extrapolated from a Gaussian smearing of 0.2 eV. Each energy had a search for lower electronic states. rev-vdW-DF2's also tested for a magnet, and the other methods have spin only where it found one. Wavenumbers are with the slab held still, so by the reduced mass the stretch of a bond to one of its atoms is too low, by up to about half where that atom is much the lighter. Reactants and products are each at their lowest found, and apart, from runs that aren't among those timed here. Atoms count as bonded within 1.22 times the sum of their covalent radii plus 0.1 Å, and hollows of different stacking aren't told apart.", "search": "The learned potential PET-MAD began 18 scans and 40 guesses with the bonds half made, and refined the lowest, which it also tried at 24 other places. Another learned potential climbed from 32 copies of the lowest tops. DFT tried 2 of the lowest paths, and a lower one may exist. Moves between sites and conformers are taken to be faster than the step. One calculator jumped between all these structures, which is the likely cause of any warning on its trajectory's energy.", "known_errors": ["Against 15 barriers of small molecules on Ru, Rh, Ir and NiAl, derived from measurements (three are those of functionals that match molecular beams, one of them RPBE), the mean absolute error was 0.41 eV (46% of the mean size) in rev-vdW-DF2, 0.50 (55%) in r²SCAN+rVV10, 0.35 (39%) in optB88-vdW and 0.16 (18%) in RPBE. On average rev-vdW-DF2 put the 7 from the gas 0.56 eV (77%) too low, the 5 splittings on the surface 0.29 eV (31%) too low and the 3 recombinations 0.28 eV (22%) too high. In rev-vdW-DF2, 29 differences between them of over 0.2 eV (0.87 on average) were 58% off, and 86% had the right sign. So rev-vdW-DF2 missed our pass mark (0.2 eV and 25%, with differences under 50% off and 85% right in sign). RPBE met it. Trends between faces are barely tested. No measured case had a halogen, a precursor or a large ligand, or was on Mo or a silicide.", "In all 26 whole reactions that were checked against tabulated enthalpies (of metal halides, carbonyls and RuO₄), all four methods put the way from the gaseous precursor to the film too far uphill, by a mean 1.6 to 1.9 eV a molecule (47% to 57% of the mean size). Their spread doesn't show this error, and how it's shared among the steps is unknown.", "A random 162 steps were searched again on PET-MAD alone, about three times as hard and from another seed. In rev-vdW-DF2 its top was over 0.1 eV lower (about 14% of a typical barrier) in 24, and that much higher in 11. Only 10 of the lower ones were converged saddles that lead to the products, and those were at most 0.5 eV lower.", "As a test of the program alone, VASP made r²SCAN+rVV10 single points on the same structures for 1099 steps of smaller fragments without spin. Its barriers differed from our DFT code's by a mean 0.004 eV (0.6% of their mean size), and by at most 0.03."], "outcome": "The top is a saddle that was converged on DFT's forces, with a negative curvature along its mode. DFT relaxations from its two sides gave the structures before and after it. Those could stop at 0.05 eV/Å, so either may be a shelf and no true minimum.", "top_above_the_reactants_eV": {"rev-vdW-DF2": 0.67, "r²SCAN+rVV10": 0.87, "optB88-vdW": 0.7, "RPBE": 0.59, "range": "0.28 eV, 40% of their mean size (0.20 eV without RPBE)"}, "reaction_energy_eV": {"rev-vdW-DF2": 0.0, "r²SCAN+rVV10": 0.09, "optB88-vdW": 0.09, "RPBE": 0.04, "range": "0.09 eV, of values near zero (0.09 eV without RPBE)", "signs": "too near zero to tell"}, "rates": {"about": "By transition-state theory, at kT/h over the highest in free energy of the top and the two sides, with no tunnelling, diffusion or count of equivalent paths. Where two fragments meet, a constant is per site, and is to be multiplied by both coverages. The adsorbate's atoms vibrate harmonically on a rigid slab, with imaginary modes and those under 50 cm⁻¹ raised to that, which understates the entropy of what is loosely bound.", "°C": [200, 300, 400], "forward": {"rev-vdW-DF2_zero_point_change_to_the_top_eV": -0.05, "rev-vdW-DF2_prefactor_over_the_top_at_300_°C_per_s": "2.5e+13", "log10_rate_constant_per_s": {"rev-vdW-DF2": [6.7, 7.9, 8.8], "r²SCAN+rVV10": [4.6, 6.2, 7.3], "optB88-vdW": [6.4, 7.7, 8.6], "RPBE": [7.6, 8.6, 9.4], "range": [3.0, 2.4, 2.1], "range_without_RPBE": [2.1, 1.7, 1.5]}}, "backward": {"rev-vdW-DF2_zero_point_change_to_the_top_eV": -0.07, "rev-vdW-DF2_prefactor_over_the_top_at_300_°C_per_s": "6.2e+13", "log10_rate_constant_per_s": {"rev-vdW-DF2": [7.3, 8.5, 9.4], "r²SCAN+rVV10": [6.1, 7.5, 8.5], "optB88-vdW": [7.9, 9.0, 9.8], "RPBE": [8.6, 9.6, 10.3], "range": [2.5, 2.1, 1.8], "range_without_RPBE": [1.8, 1.5, 1.3]}}}, "in_rev-vdW-DF2": {"apart": {"Nb(CH3)2Cl*": "Nb to 2 Nb and 4 Si; C to 1 Nb; Cl to 1 Nb", "Nb(CH3)2*": "Nb to 2 Nb and 5 Si; C to 1 Si; C to 1 Nb", "Cl*": "Cl to 1 Nb and 1 Si"}, "along_the_path": {"before": {"eV_against_the_top_on_the_structures_mesh": -0.68, "parting_Nb1–Cl10_Å": 2.5, "bonded": "Nb to 2 Nb and 4 Si; C to 1 Nb; H to 1 Nb; Cl to 1 Nb"}, "top": {"eV_against_the_top_on_the_structures_mesh": 0.0, "parting_Nb1–Cl10_Å": 3.5, "bonded": "Nb to 2 Nb and 4 Si; C to 1 Nb; Cl to 1 Nb"}, "after": {"eV_against_the_top_on_the_structures_mesh": -0.39, "parting_Nb1–Cl10_Å": 4.34, "bonded": "Nb to 2 Nb and 5 Si; C to 1 Nb; Cl to 1 Nb and 1 Si"}}, "at_the_top": {"bonds_to_the_slab_Å": {"Nb1–Si(s)": [2.6, 2.62, 2.64, 2.82], "Nb1–Nb(s)": [2.99, 3.36], "C2–Nb(s)": [2.64], "Cl10–Nb(s)": [2.53]}, "own_bonds_Å": {"Nb1–C2": 2.24, "Nb1–C6": 2.19}, "bader_charge_e": -0.21, "bader_charges_e": {"Nb1": 1.31, "C2": -0.47, "C6": -0.45, "Cl10": -0.63}, "work_function_eV": {"clean": 4.98, "with_it": 4.88}, "d_band_centre_of_the_bonded_atoms_when_clean_eV": 0.64, "largest_move_of_a_slab_atom_Å": 0.2, "wavenumbers_cm-1": "101i 57 77 87 103 122 140 174 185 231 238 289 395 427 434 504 572 649 1101 1195 1323 1341 1366 1377 2740 2871 2894 2970 2985 3007", "structure_Å": "Nb1 0.00 0.00 1.04; C2 0.36 2.01 1.97; H3 1.26 1.88 2.59; H4 0.42 3.06 1.58; H5 -0.55 2.02 2.60; C6 0.67 -1.07 2.82; H7 1.70 -0.88 3.16; H8 -0.03 -0.69 3.60; H9 0.52 -2.16 2.76; Cl10 -3.24 -1.04 1.84; Si(s) -0.29 -0.14 -1.56; Nb(s) 0.50 2.42 -0.64; Nb(s) -2.69 -1.12 -0.63; Si(s) 1.55 -1.68 -0.61; Si(s) 2.31 0.64 -0.06; Si(s) -1.95 1.35 -0.03"}}, "doubts": ["Some of these results are doubtful; see the notes after them."], "notes_on_the_results": {"doubts": ["Nb(CH3)2Cl* moves distant atoms of the slab by up to 0.94 Å, so its energy may include a change of the face itself.", "Nb(CH3)2* is 0.18 eV higher in rev-vdW-DF2 in the lowest pose found with no bond past the usual limit."]}, "run_times": ["a search for a fragment's poses with the learned potential PET-MAD (97 atoms): 822 s on 16 vCPUs (AMD EPYC).", "a search for a step's saddles with the learned potential PET-MAD (97 atoms): 1,644 s on 16 vCPUs (Intel Xeon).", "rev-vdW-DF2 search for a saddle and its ends in our DFT code, with the learned potential PET-MAD choosing the steps (97 atoms): 746 s on 16 vCPUs (AMD EPYC).", "rev-vdW-DF2 relaxation of a slab in our DFT code (87 atoms): 33 s on 16 vCPUs (AMD EPYC).", "rev-vdW-DF2 single point on a slab in our DFT code, with a search for lower electronic states, 3 runs (87 to 97 atoms): 16 to 386 s each on 16 vCPUs (AMD EPYC).", "r²SCAN+rVV10 single point on a slab in our DFT code, with a search for lower electronic states, 2 runs (87 to 97 atoms): 89 to 571 s each on 16 vCPUs (AMD EPYC, Intel Xeon).", "optB88-vdW single point on a slab in our DFT code, with a search for lower electronic states, 2 runs (87 to 97 atoms): 48 to 59 s each on 16 vCPUs (AMD EPYC).", "RPBE single point on a slab in our DFT code, with a search for lower electronic states, 2 runs (87 to 97 atoms): 24 to 38 s each on 16 vCPUs (AMD EPYC).", "searches for saddles and their ends with a learned potential, and not DFT (97 atoms): 28 s on one shared H100.", "rev-vdW-DF2 force constants of an adsorbate by finite differences in our DFT code, 2 runs (97 atoms): 489 to 2,804 s each on 16 vCPUs (AMD EPYC, Intel Xeon)."]}